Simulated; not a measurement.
{"formula": "Ca3SnO", "space_group": "Pm-3m", "property": "band gap", "method": {"name": "HSE06, without phonons or spin–orbit coupling, but for the values that name the coupling", "program": "dft"}, "notes": ["The change that spin–orbit coupling makes to the gap is from HSE06 made self-consistent with it.", "In our tests on 16 gaps under 4 eV, HSE06 with the coupling was 0.2 eV narrower than measured on average, and it can be 1 eV narrower in an ionic crystal."], "caution": "Some of these results are doubtful; see the notes after them.", "values": {"band_gap_eV": 0.37, "gap_type": "direct", "valence_top_at": "Γ", "conduction_bottom_at": "Γ", "least_direct_gap_eV": 0.37, "band_gap_with_spin_orbit_eV": 0.23, "least_direct_gap_with_spin_orbit_eV": 0.23}, "structure": {"cell": {"a": 4.817}, "sites": [["Ca", "3c", 0, 0.5, 0.5], ["Sn", "1a", 0, 0, 0], ["O", "1b", 0.5, 0.5, 0.5]], "relaxed_in": "r²SCAN", "starting_structure": "a measured one from the Crystallography Open Database"}, "ground_state": {"method": "r²SCAN", "program": "dft", "energy_above_hull_meV_per_atom": 0, "band_gap_eV": 0.14, "band_gap_with_spin_orbit_eV": 0.0, "magnetic_order": "none"}, "notes_on_the_results": {"notes": ["In so narrow a gap the coupling may have inverted the bands, which this calculation doesn't check."], "on_the_method": {"known_error": "In our tests on 27 semiconductors to which it gave under 1 eV, HSE06 missed the measured gap by 0.2 eV on average."}}, "run_times": {"this_property": ["HSE06 single point (5 atoms, 128 k-points): 9 s on 16 vCPUs (AMD EPYC).", "HSE06 single point with band energies, 4 runs (5 atoms, 128 k-points, bands at 2 k-points): 17 to 20 s each on 16 vCPUs (AMD EPYC), summing to 74 s.", "HSE06+SOC single point (5 atoms, 128 k-points): 64 s on 16 vCPUs (AMD EPYC).", "HSE06+SOC single point with band energies, 4 runs (5 atoms, 128 k-points, bands at 2 k-points): 48 s to 2.8 min each on 16 vCPUs, summing to 7.0 min.", "Together these used 2.5 vCPU-hours."]}}